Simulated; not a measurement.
{"formula": "Li3Sc(BO3)2", "space_group": "P2_1/c", "property": "electronic permittivity and Born charges", "method": {"name": "HSE06 perturbation theory, with the ions held, on the structure from r²SCAN", "program": "dft", "known_error": "In our tests of HSE06 on 19 crystals without moments, the electronic permittivity was typically 2% from the measured one, and at worst 35% too low."}, "notes": ["The indices and the reflectance, at normal incidence, hold well below the gap and above the vibrations, and the polarisability is by Clausius and Mossotti's relation. A single permittivity is a mean over directions, and the single index and the reflectance follow from the mean electronic permittivity. The principal indices are listed lowest first, and the birefringence is their spread.", "Tensors have x along a and y in the plane of a and b, and a Born tensor is that of the atom at its site's listed position, with a row for each direction of the field. An element's sites are numbered in the structure's order.", "The structure's stability wasn't tested in HSE06.", "The remaining notes are on the crystal's structure and ground state.", "The gap in r²SCAN is typically 20 to 30% too narrow, by our tests."], "values": {"electronic_permittivity": 2.85, "refractive_index": 1.69, "principal_refractive_indices": [1.658, 1.693, 1.709], "birefringence": 0.05, "reflectance_below_the_gap": 0.065, "electronic_polarisability_Å3_per_formula_unit": 10.4, "electronic_permittivity_tensor": [[2.9, 0, 0.03], [0, 2.75, 0], [0.03, 0, 2.89]], "born_charges_e": [{"site": "Li1", "mean": 1.1, "tensor": [[1.15, -0.02, -0.01], [0.04, 1.21, 0.16], [0.08, 0.13, 0.96]]}, {"site": "Li2", "mean": 1.02, "tensor": [[1.01, -0.06, -0.01], [-0.02, 0.98, -0.1], [-0.02, -0.03, 1.06]]}, {"site": "Sc", "mean": 3.77, "tensor": [[3.69, 0.05, -0.27], [0.13, 3.8, -0.15], [0.45, 0.39, 3.83]]}, {"site": "B", "mean": 2.24, "tensor": [[2.87, -0.1, 0.32], [-0.37, 1.36, 0.91], [-0.24, 0.85, 2.48]]}, {"site": "O1", "mean": -1.89, "tensor": [[-2.6, 0.52, 0.26], [0.55, -1.6, -0.29], [0.29, -0.31, -1.46]]}, {"site": "O2", "mean": -1.91, "tensor": [[-2.21, -0.65, -0.48], [-0.53, -1.7, -0.2], [-0.41, -0.34, -1.82]]}, {"site": "O3", "mean": -1.9, "tensor": [[-1.49, 0.04, 0.05], [0.11, -1.54, -0.77], [0.12, -0.64, -2.66]]}]}, "structure": {"cell": {"a": 4.764, "b": 5.928, "c": 9.383, "beta": 119.84}, "sites": [["Li", "2a", 0, 0, 0], ["Li", "4e", 0.3128, 0.2509, 0.2965], ["Sc", "2c", 0, 0, 0.5], ["B", "4e", 0.3908, 0.6931, 0.3757], ["O", "4e", 0.1224, 0.7357, 0.3898], ["O", "4e", 0.3072, 0.2477, 0.4966], ["O", "4e", 0.3709, 0.5832, 0.2412]], "relaxed_in": "r²SCAN", "starting_structure": "a measured one from the Crystallography Open Database"}, "ground_state": {"method": "r²SCAN", "program": "dft", "energy_above_hull_meV_per_atom": 0, "magnetic_order": "none"}, "run_times": {"this_property": ["HSE06 single point (24 atoms, 12 k-points): 26 s on 16 vCPUs (Intel Xeon).", "HSE06 DFPT permittivity and Born charges with their ground state (24 atoms, 12 k-points, further k-points of its own for the field's response): 46 s on 16 vCPUs (Intel Xeon).", "Together these used 19 vCPU-minutes."]}}